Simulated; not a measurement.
{"formula": "SrPdAu", "space_group": "C2/m", "property": "Mössbauer parameters", "of": {"nucleus": "197Au"}, "method": {"name": "r²SCAN", "program": "our DFT code", "known_error": "Those of linear gold(I) were 11 to 38% too small, and those of square-planar gold(III) up to 1.9 mm/s off, most of all where the measured one is near zero."}, "notes": ["Spin–orbit coupling is left out, which can move the gradients at and beside Au. In our tests it moved some heavy elements' by next to nothing, and Bi's in Bi₂Se₃ by over half.", "The line was fitted to shifts from −1.47 to +2.45 mm/s, so one outside that range may be further off."], "structure": {"cell": {"a": 10.898, "b": 4.632, "c": 7.551, "beta": 132.49}, "sites": [["Sr", "4i", 0.0441, 0, 0.2932], ["Pd", "4i", 0.3418, 0, 0.2924], ["Au", "4i", 0.3317, 0, 0.8835]], "relaxed_in": "r²SCAN", "starting_structure": "a calculated one from the Alexandria database"}, "values": {"sites": {"Au": {"isomer_shift_mm_per_s": null, "quadrupole_splitting_mm_per_s": 1.47, "Vzz_1e21_V_per_m2": 13.8, "asymmetry": 0.06, "Vzz_axis": "at 81° to its shortest bond (to Pd)"}}}, "ground_state": {"method": "r²SCAN", "program": "our DFT code", "energy_above_hull_meV_per_atom": 58, "magnetic_order": "none"}, "repeats": [{"of": "a Mössbauer calculation", "report": ["Where the record gives no value, any figure that this repeat has for it isn't a value either.", "Mössbauer parameters of ¹⁹⁷Au, by VASP in r²SCAN, for the crystal at rest and without moments. Every atom is held where it was in our DFT code's calculation of the quadrupole splitting.", "Au: quadrupole splitting +1.61 mm/s, from Vzz = +15.1 at 82° to its shortest bond (to Pd) and η = 0.07.", "The isomer shift isn't repeated, since VASP gives no density at a nucleus.", "Vzz is in 10²¹ V/m², and the splitting is for Q = +547 mb.", "Spin–orbit coupling is left out, which can move the gradients at and beside Au.", "The number of sites follows from the structure, which the repeat holds, so it isn't checked.", "In our repeats of about 150 crystals, VASP's gradients of over 10²¹ V/m² at Os to Hg differed in size from those of our DFT code by a median 19%, and were the larger four times in five."]}], "notes_on_the_results": {"notes": ["The parameters are for atoms at rest. Velocities are for the γ ray of 77.3 keV. The splitting has the sign of eQVzz, for the ground level's tabulated quadrupole moment Q of +547 mb (Stone, IAEA, INDC(NDS)-0833, 2021).", "At Au the isomer shift comes out as +4.96 mm/s.", "By Löwdin's projections in our DFT code, Au's d orbitals hold 9.72 electrons, and dxy + dx²−y² − (dxz + dyz)/2 − dz² is −0.02, with z along the axis of Vzz. These counts move charge from anions to cations, so they compare only between sites with like neighbours, and to about 0.03 electron. A positive imbalance makes Vzz more positive, but uneven p orbitals, which aren't counted, often outweigh it.", "The isomer shift is against a source in Pt, from the density at the nucleus by a straight line that is fitted to the measured shifts of 12 sites. It misses those by nearly a fifth of their range, so the shift isn't given as a value.", "The remaining notes are on the crystal's structure and ground state.", "Another structure of this formula, one from Alexandria in space group Imma, lies 37 meV per atom below the crystal."]}, "run_times": {"this_property": ["Our DFT code, r²SCAN single point with electric field gradients (6 atoms, 2,880 k-points): 42 s on 16 vCPUs (Intel Xeon).", "Our DFT code, r²SCAN single point with electric field gradients on a coarser k-mesh as a check (6 atoms, 1,372 k-points): 19 s on 4 vCPUs (AMD EPYC).", "Our DFT code, r²SCAN single point (6 atoms, 648 k-points): 55 s on 4 vCPUs (Intel Xeon).", "Together these used 16 vCPU-minutes."]}}